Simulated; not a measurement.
{"layers_of": "CH3O", "formula": "CH3O", "series": "Only the coverage changes.", "face": "Al₃Sc(111)", "about": "Part of a network of reactions for the thermal atomic layer deposition of Al3Sc on itself. The slab was cut from the crystal at rev-vdW-DF2's lattice (a = 4.094 Å), and is 7.3 Å thick, with its lowest 50% of atoms held and Al and Sc outermost. In rev-vdW-DF2 it had the lowest surface energy of 9 endings of 5 low-index faces that aren't polar, each in its smallest cell, at chemical potentials midway between those of the film's equilibria with its two neighbouring solids. In rev-vdW-DF2's tests of this slab with Cl, CO and an adatom, a finer k-mesh than the energies' moved an energy of adsorption by up to 0.03 eV (2.3%), a wider cell (where the site was the same) by 0.04 eV (2.8%), and more held layers by 0.11 eV (7.6%), where the percentages are of those energies' mean size.", "method": "Plane-wave PAW DFT in our DFT code. rev-vdW-DF2 made the structures and vibrations, from starts that learned potentials proposed, and r²SCAN+rVV10, optB88-vdW and RPBE are single points on those structures. optB88-vdW is close kin to rev-vdW-DF2, so their agreement shows little. RPBE has no dispersion, so it binds large fragments too weakly, to the slab and to each other. A star marks what is adsorbed. Energies are electronic, with no zero-point energy unless they say so. PET-MAD ran with D3 dispersion. The slab is Al48Sc16, with its lowest 32 atoms held, in a cell of 1.16 nm² by 25 Å, with a dipole correction. Its k-mesh is 2×2 shifted for structures and 3×3 shifted for energies, which are extrapolated from a Gaussian smearing of 0.2 eV. Each energy had a search for lower electronic states. rev-vdW-DF2's also tested for a magnet, and the other methods have spin only where it found one. Each layer is the lowest that was found with every copy whole and touching the slab, and with no atom of the slab over about 1.8 Å from its site. It has to repeat with the cell, so an order that doesn't fit is missed. Copies may not come within bonding distance, of about 1.25 single bonds, except by metal, Si or B atoms, or as bare P. Nothing here tests a layer against breaking up, or against a compound of the film.", "known_errors": ["Against 9 binding energies of H, O and small molecules on Ru, Rh and Ir, derived from measurements, the mean absolute error was 0.33 eV (29% of the mean size) in rev-vdW-DF2, 0.49 (43%) in r²SCAN+rVV10, 0.33 (29%) in optB88-vdW and 0.29 (25%) in RPBE. In rev-vdW-DF2, all of them were too strong. RPBE's error is mostly that of NH₃ and two alkanes, which it binds too weakly or not at all. In rev-vdW-DF2, 7 differences between them of over 0.2 eV (0.61 on average) were 25% off, and 100% had the right sign. So rev-vdW-DF2 missed our pass mark (0.2 eV and 25%, with differences under 50% off and 85% right in sign). Trends between faces are barely tested. No measured case had a halogen, a precursor or a large ligand, or was on Mo or a compound.", "Against the 7 densest layers seen in vacuum on Ru and Rh, the mean absolute error was 0.10 of a layer (17% of the mean size) in rev-vdW-DF2, 0.14 (23%) in r²SCAN+rVV10, 0.10 (17%) in optB88-vdW and 0.08 (14%) in RPBE. Ours end where one more molecule binds by under 30 kT, partly at assumed temperatures, and Cl's and Br's were 56% and 31% too dense in rev-vdW-DF2, though slow sticking may limit the measured ones. Against 2 measured falls of binding with coverage on Ru, the mean absolute error was 0.18 eV (41% of the mean size) in rev-vdW-DF2, 0.15 (34%) in r²SCAN+rVV10, 0.18 (40%) in optB88-vdW and 0.07 (16%) in RPBE. So rev-vdW-DF2 met our pass mark (20% in the layers, and 0.2 eV and 50% in the falls). No measured case was of a large ligand, or on Mo or a compound.", "For 42 random fragments and faces, a search twice as long from another seed differed by 0.010 eV a copy on average over 216 counts (4% of their mean change with coverage), and 0.24 at worst, where no atom of the slab had moved by over 0.8 Å. Where one had, it was 0.037 eV a copy on average over 69 counts (11% of their mean change with coverage), and 0.23 at worst.", "In 54 random cases with no spin in the narrower cells, VASP's r²SCAN+rVV10 gave the changes in a copy's mean energy with coverage within 0.011 eV of this program's on average (2.4% of their mean size), and 0.05 eV at worst."], "search": "At each count the learned potential PET-MAD began 64 to 96 relaxations, of ordered and random arrangements and of changes to the lowest. Another learned potential also ranked the lowest, with short anneals. DFT relaxed up to 5 of each count, and a lower one may exist.", "reaction": "CH4(g) + H2O(g) → CH3O* + 1.5 H2(g)", "how_to_read": "A further copy's energy is the mean for those added since the row before. Structures have z from the clean slab's highest atom, and leave out H. Distances between copies leave out H. Only the last listed copy vibrates, with everything else still, and it needn't be a typical one.", "clean_face_in_rev-vdW-DF2": {"sides_Å": [[11.58, 0.0], [-5.79, 10.03]], "repeats_of_its_smallest_cell": 4, "work_function_eV": 4.43, "highest_atoms_Å": "Sc 0.00 0.00 -0.20; Sc -2.90 5.02 -0.20; Sc 5.79 0.00 -0.20; Sc 2.89 5.02 -0.20; Al -2.90 10.00 -0.02; Al -0.01 4.99 -0.02; Al 2.89 10.00 -0.02; Al 5.78 4.99 -0.02; Al 1.43 2.52 0.00; Al -1.46 7.53 0.00; Al 7.22 2.52 0.00; Al 4.33 7.53 0.00; Al -1.43 2.53 -0.02; Al -4.32 7.54 -0.02; Al 4.36 2.53 -0.02; Al 1.47 7.54 -0.02"}, "layers": [{"copies": 1, "per_nm²": 0.9, "each_further_copy_eV": {"rev-vdW-DF2": -0.58, "r²SCAN+rVV10": -0.56, "optB88-vdW": -0.71, "RPBE": 0.22, "range": "0.93 eV, 180% of their mean size (0.15 eV without RPBE)", "signs": "differ, but only by RPBE's"}, "in_rev-vdW-DF2": {"copies_by_their_bonds": {"O to 2 Al and 1 Sc": 1}, "bonds_to_the_slab_Å": {"O–Al": "2.01", "O–Sc": "2.20"}, "mean_bader_charge_e": -0.96, "work_function_eV": 3.98, "largest_move_of_a_slab_atom_Å": 0.08, "the_last_copy's_wavenumbers_cm-1": "98 112 132 252 289 306 939 1134 1137 1407 1435 1436 2925 3008 3013", "structure_Å": "C 7.09 5.94 2.49; O 7.10 5.93 1.04"}}, {"copies": 4, "per_nm²": 3.4, "each_further_copy_eV": {"rev-vdW-DF2": -0.46, "r²SCAN+rVV10": -0.45, "optB88-vdW": -0.59, "RPBE": 0.34, "range": "0.93 eV, 202% of their mean size (0.14 eV without RPBE)", "signs": "differ, but only by RPBE's"}, "mean_of_all_copies_eV": {"rev-vdW-DF2": -0.49, "r²SCAN+rVV10": -0.48, "optB88-vdW": -0.62, "RPBE": 0.31}, "in_rev-vdW-DF2": {"copies_by_their_bonds": {"O to 2 Al and 1 Sc": 4}, "bonds_to_the_slab_Å": {"O–Al": "2.02 to 2.03", "O–Sc": "2.21"}, "to_the_nearest_other_copy_Å": "5.79", "mean_bader_charge_e": -0.98, "work_function_eV": 2.9, "largest_move_of_a_slab_atom_Å": 0.11, "the_last_copy's_wavenumbers_cm-1": "101 110 132 244 277 301 950 1133 1135 1399 1431 1433 2909 2988 2995", "structure_Å": "C 4.46 5.93 2.51; O 4.46 5.93 1.06; C 1.56 0.92 2.51; O 1.56 0.91 1.06; C -1.33 5.93 2.51; O -1.33 5.93 1.06; C 7.35 0.92 2.51; O 7.35 0.91 1.06"}}, {"copies": 6, "per_nm²": 5.2, "each_further_copy_eV": {"rev-vdW-DF2": -0.3, "r²SCAN+rVV10": -0.27, "optB88-vdW": -0.49, "RPBE": 0.55, "range": "1.04 eV, 258% of their mean size (0.22 eV without RPBE)", "signs": "differ, but only by RPBE's"}, "mean_of_all_copies_eV": {"rev-vdW-DF2": -0.43, "r²SCAN+rVV10": -0.41, "optB88-vdW": -0.57, "RPBE": 0.39}, "in_rev-vdW-DF2": {"copies_by_their_bonds": {"O to 1 Al and 1 Sc": 4, "O to 2 Al and 1 Sc": 2}, "bonds_to_the_slab_Å": {"O–Al": "1.87 to 2.00", "O–Sc": "2.14 to 2.28"}, "to_the_nearest_other_copy_Å": "2.79 to 3.16", "mean_bader_charge_e": -0.92, "work_function_eV": 2.72, "largest_move_of_a_slab_atom_Å": 0.28, "the_last_copy_is_bonded": "O to 1 Al and 1 Sc", "the_last_copy's_wavenumbers_cm-1": "103 106 149 167 290 374 1027 1130 1144 1414 1426 1434 2875 2933 2963", "structure_Å": "C 6.92 4.56 2.63; O 7.00 5.15 1.34; C 5.93 8.11 2.46; O 5.84 8.08 1.01; C -0.37 7.95 2.62; O -0.70 8.44 1.32; C 4.22 1.10 2.44; O 4.15 1.03 0.99; C 1.62 3.68 2.61; O 2.17 3.46 1.32; C 3.75 10.71 2.61; O 4.03 10.18 1.31"}}, {"copies": 8, "per_nm²": 6.9, "each_further_copy_eV": {"rev-vdW-DF2": -0.09, "r²SCAN+rVV10": -0.04, "optB88-vdW": -0.24, "RPBE": 0.87, "range": "1.11 eV, 358% of their mean size (0.20 eV without RPBE)", "signs": "differ, but only by RPBE's"}, "mean_of_all_copies_eV": {"rev-vdW-DF2": -0.34, "r²SCAN+rVV10": -0.32, "optB88-vdW": -0.49, "RPBE": 0.51}, "in_rev-vdW-DF2": {"copies_by_their_bonds": {"O to 2 Al and 1 Sc": 4, "O to 1 Al and 1 Sc": 4}, "bonds_to_the_slab_Å": {"O–Al": "1.88 to 2.12", "O–Sc": "2.18 to 2.29"}, "to_the_nearest_other_copy_Å": "2.79 to 3.14", "mean_bader_charge_e": -0.92, "work_function_eV": 2.38, "largest_move_of_a_slab_atom_Å": 0.35, "the_last_copy_is_bonded": "O to 1 Al and 1 Sc", "the_last_copy's_wavenumbers_cm-1": "122 170 216 221 282 374 996 1123 1140 1403 1426 1442 2874 2925 2952", "structure_Å": "C 4.22 0.44 2.56; O 4.17 0.76 1.15; C 10.37 1.05 2.48; O 10.07 1.05 1.07; C 2.72 3.33 2.51; O 2.90 3.24 1.09; C -0.74 5.10 2.65; O -1.13 5.36 1.31; C 4.53 6.12 2.46; O 4.47 5.97 1.03; C 7.57 3.38 2.66; O 8.10 3.34 1.34; C 1.67 9.36 2.68; O 1.64 10.11 1.46; C 8.02 7.01 2.66; O 7.61 6.47 1.41"}}, {"copies": 10, "per_nm²": 8.6, "each_further_copy_eV": {"rev-vdW-DF2": 0.19, "r²SCAN+rVV10": 0.17, "optB88-vdW": 0.01, "RPBE": 1.35, "range": "1.34 eV, 312% of their mean size (0.18 eV without RPBE)", "signs": "too near zero to tell"}, "mean_of_all_copies_eV": {"rev-vdW-DF2": -0.24, "r²SCAN+rVV10": -0.22, "optB88-vdW": -0.39, "RPBE": 0.68}, "in_rev-vdW-DF2": {"copies_by_their_bonds": {"O to 1 Al and 1 Sc": 7, "O to 2 Al and 1 Sc": 3}, "bonds_to_the_slab_Å": {"O–Al": "1.88 to 2.10", "O–Sc": "2.19 to 2.25"}, "to_the_nearest_other_copy_Å": "2.79 to 3.03", "mean_bader_charge_e": -0.9, "work_function_eV": 2.27, "largest_move_of_a_slab_atom_Å": 0.35, "the_last_copy_is_bonded": "O to 2 Al and 1 Sc", "the_last_copy's_wavenumbers_cm-1": "147 189 224 257 302 324 963 1123 1126 1397 1425 1446 2914 2985 2999", "structure_Å": "C -1.59 3.62 2.50; O -2.30 3.36 1.30; C 3.85 3.13 2.62; O 3.41 3.34 1.29; C 1.12 1.60 2.62; O 1.24 1.30 1.24; C 3.97 9.78 2.82; O 4.10 10.22 1.47; C 7.02 1.16 2.47; O 7.26 1.01 1.06; C -4.31 8.44 2.51; O -5.08 8.34 1.32; C 7.09 4.87 2.74; O 7.07 5.34 1.40; C 4.27 6.46 2.40; O 4.41 6.08 1.02; C -0.92 8.57 2.69; O -0.52 8.39 1.34; C 1.07 6.02 2.47; O 1.34 6.02 1.06"}}, {"copies": 12, "per_nm²": 10.3, "each_further_copy_eV": {"rev-vdW-DF2": 0.6, "r²SCAN+rVV10": 0.48, "optB88-vdW": 0.44, "RPBE": 1.97, "range": "1.53 eV, 175% of their mean size (0.16 eV without RPBE)", "signs": "agree"}, "mean_of_all_copies_eV": {"rev-vdW-DF2": -0.1, "r²SCAN+rVV10": -0.1, "optB88-vdW": -0.25, "RPBE": 0.9}, "in_rev-vdW-DF2": {"copies_by_their_bonds": {"O to 1 Al and 1 Sc": 8, "O to 2 Al and 1 Sc": 4}, "bonds_to_the_slab_Å": {"O–Al": "1.89 to 2.01", "O–Sc": "2.21 to 2.24"}, "to_the_nearest_other_copy_Å": "2.79 to 2.93", "mean_bader_charge_e": -0.89, "work_function_eV": 2.06, "largest_move_of_a_slab_atom_Å": 0.36, "the_last_copy_is_bonded": "O to 2 Al and 1 Sc", "the_last_copy's_wavenumbers_cm-1": "242 257 272 306 323 362 959 1109 1131 1390 1452 1459 3021 3090 3117", "structure_Å": "C 3.42 3.15 2.40; O 3.04 3.18 1.02; C 0.68 1.45 2.80; O 1.08 1.24 1.45; C 9.21 3.15 2.40; O 8.83 3.18 1.02; C 3.62 9.89 2.54; O 4.00 10.38 1.27; C -2.17 9.89 2.54; O -1.79 10.38 1.27; C 6.52 4.87 2.54; O 6.89 5.36 1.27; C 6.47 1.45 2.79; O 6.87 1.24 1.45; C 6.31 8.17 2.41; O 5.94 8.20 1.02; C 0.73 4.87 2.54; O 1.10 5.36 1.27; C -2.22 6.47 2.80; O -1.81 6.26 1.45; C 3.57 6.47 2.80; O 3.98 6.26 1.45; C 0.52 8.17 2.41; O 0.14 8.20 1.02"}}, {"copies": 13, "per_nm²": 11.2, "mean_of_all_copies_eV": {"rev-vdW-DF2": 0.0, "r²SCAN+rVV10": 0.01, "optB88-vdW": -0.17, "RPBE": 0.97}, "in_rev-vdW-DF2": {"copies_by_their_bonds": {"O to 1 Al and 1 Sc": 5, "O to 2 Al and 1 Sc": 5, "O to 1 Sc": 2, "O to 1 Al": 1}, "bonds_to_the_slab_Å": {"O–Al": "1.75 to 2.08", "O–Sc": "1.91 to 2.28"}, "to_the_nearest_other_copy_Å": "2.62 to 3.00", "mean_bader_charge_e": -0.86, "work_function_eV": 2.42, "largest_move_of_a_slab_atom_Å": 1.49, "the_last_copy_is_bonded": "O to 1 Al and 1 Sc", "the_last_copy's_wavenumbers_cm-1": "166 195 251 280 315 451 1039 1141 1170 1421 1432 1440 2909 3004 3047", "structure_Å": "C 7.00 1.26 2.79; O 6.68 1.51 1.42; C 3.85 1.24 2.28; O 4.10 0.90 0.90; C 4.10 6.99 2.93; O 3.50 7.08 1.59; C 2.89 3.91 4.39; O 2.89 4.18 3.03; C 9.31 3.16 2.50; O 8.98 3.15 1.10; C -4.53 8.43 2.49; O -5.23 8.37 1.25; C -1.03 8.37 2.48; O -0.29 8.28 1.24; C 4.15 9.94 2.55; O 4.12 10.53 1.26; C 1.51 8.15 4.52; O 1.55 8.17 3.15; C 0.87 1.74 2.54; O 1.21 1.34 1.21; C 0.43 5.45 2.54; O 1.16 5.92 1.37; C 8.77 5.86 3.56; O 8.73 5.77 2.17; C 5.80 4.37 2.70; O 5.24 5.05 1.59"}}, {"copies": 14, "per_nm²": 12.1, "mean_of_all_copies_eV": {"rev-vdW-DF2": 0.22, "r²SCAN+rVV10": 0.22, "optB88-vdW": 0.06, "RPBE": 1.28}, "in_rev-vdW-DF2": {"copies_by_their_bonds": {"O to 2 Al and 1 Sc": 6, "O to 1 Al and 1 Sc": 5, "O to 1 Sc": 1, "O to 1 Al": 1, "O to 3 Al": 1}, "bonds_to_the_slab_Å": {"O–Al": "1.80 to 2.10", "O–Sc": "2.07 to 2.30"}, "to_the_nearest_other_copy_Å": "2.62 to 2.83", "mean_bader_charge_e": -0.88, "work_function_eV": 2.24, "largest_move_of_a_slab_atom_Å": 0.99, "the_last_copy_is_bonded": "O to 2 Al and 1 Sc", "the_last_copy's_wavenumbers_cm-1": "248 304 327 422 437 465 907 1087 1111 1399 1477 1484 3083 3150 3190", "structure_Å": "C 9.33 2.78 2.28; O 8.78 3.16 1.00; C 4.10 9.59 2.85; O 4.09 10.02 1.49; C -4.44 8.81 2.92; O -4.87 8.61 1.59; C 3.56 0.53 2.05; O 4.55 1.08 1.21; C 1.08 5.30 2.30; O 1.27 5.87 0.99; C -1.68 5.28 3.60; O -1.78 5.41 2.22; C 7.04 0.69 2.61; O 7.26 0.95 1.20; C 4.35 6.40 2.33; O 4.42 5.51 1.23; C 7.28 5.97 2.71; O 7.14 5.90 1.27; C 1.81 7.68 4.11; O 1.79 7.81 2.73; C -0.83 8.09 2.56; O -0.32 8.24 1.21; C 6.03 3.37 2.25; O 5.92 3.38 0.81; C 0.52 1.86 2.97; O 0.68 1.64 1.58; C 3.16 3.34 2.61; O 2.97 3.25 1.18"}}], "denser_layers": "With 15 copies PET-MAD's relaxations left no such layer: one of the slab's atoms left its site (31 starts); a copy rose out of contact with the slab (1 start). DFT didn't try that count. ", "lower_structures": ["In rev-vdW-DF2, with 13 in the cell, a start in which one of the slab's atoms left its site ended 0.20 eV a cell lower, so that layer is at best metastable.", "In rev-vdW-DF2, with 14 in the cell, a start in which one of the slab's atoms left its site ended 2.86 eV a cell lower, so that layer is at best metastable."], "whether_the_methods_agree_on_further_copies": {"margin_eV": 0.05, "on_each_member's_sign": {"agree": 1, "disagree": 4, "too_close_to_tell": 1}, "on_each_pair's_order": {"agree": 15, "disagree": 0}}, "doubts": ["Some of these results are doubtful; see the notes after them."], "notes_on_the_results": {"doubts": ["With 13, 14 in the cell, atoms of the slab move by up to 1.5 Å, which the listed structures don't show. So those energies include a lifting of atoms or a rebuilding of the face, which wasn't searched for itself. They can lie several eV a cell above the lowest, so no further copy's energy is listed between such a row and the next."]}, "run_times": ["a search for a fragment's layers with the learned potential PET-MAD (144 atoms): 4,777 s on 16 vCPUs (AMD EPYC).", "anneals by molecular dynamics, and relaxations with a learned potential, and not DFT, 8 runs (69 to 134 atoms): 60 to 124 s each on one shared H100.", "relaxations with a learned potential, and not DFT, 8 runs (69 to 134 atoms): 2 to 4 s each on one shared H100.", "rev-vdW-DF2 relaxation of a slab in our DFT code, 35 runs (64 to 134 atoms): 17 to 530 s each on 16 vCPUs (AMD EPYC, Intel Xeon).", "rev-vdW-DF2 single point on a slab in our DFT code, with a search for lower electronic states, 10 runs (64 to 134 atoms): 14 to 304 s each on 16 vCPUs (AMD EPYC).", "r²SCAN+rVV10 single point on a slab in our DFT code, with a search for lower electronic states, 9 runs (64 to 134 atoms): 59 to 153 s each on 16 vCPUs (AMD EPYC).", "optB88-vdW single point on a slab in our DFT code, with a search for lower electronic states, 9 runs (64 to 134 atoms): 23 to 53 s each on 16 vCPUs (AMD EPYC).", "RPBE single point on a slab in our DFT code, with a search for lower electronic states, 9 runs (64 to 134 atoms): 12 to 39 s each on 16 vCPUs (AMD EPYC).", "rev-vdW-DF2 force constants of an adsorbate by finite differences in our DFT code, 8 runs (69 to 134 atoms): 334 to 551 s each on 16 vCPUs (AMD EPYC)."]}